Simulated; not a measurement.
{"material": "Fd-3m SrPd₂(111) on Pm-3m Ni₃Si(111)", "family": "joints between two conductors", "design": {"substrate": "Ni3Si", "film": "SrPd2", "fit": 1}, "method": "One abrupt interface between two stoichiometric slabs in vacuum, at 0 K, with the film strained to the substrate. Indices are on the axes of each space group's standard setting. Each crystal was relaxed beforehand in r²SCAN+rVV10 in VASP. The learned potential PET-MAD ranked its faces and endings, and with D3 chose the arrangement, and but for magnetic metals and some other magnets set the film's thinning and inner displacements and each slab's far face, which DFT holds as they are. r²SCAN+rVV10 in our DFT code (PAW, 480 eV, dipole correction) relaxed up to 6 Å on each side of the interface, and the same atoms of each slab alone, for up to three pairs of endings. The values are those of the pair with the highest work of separation less the cost of its two cuts, which is the potential's less what the bare slabs gain in DFT.", "check_against_measurements": {"summary": "The works were compared with published values for 30 pairs. The 6 pairs of solid elements, whose values rest on estimated surface energies, were 0.27 J/m² off (root mean square), but the 24 of a metal on a carbide, nitride or boride, mostly measured as liquid drops and then raised by 28% (the median by which the solid metals' calculated surface energies exceed their liquids' measured surface tensions), were 1.3 J/m² too high on average, and their differences hardly beat predicting none (1.15 against 1.26 J/m²). The work functions of 41 faces, nearly all of elements, were 0.31 eV off, and 0.11 eV too low on average. Works between other compounds, and the distance, are unchecked. About a fifth of the library was added after this comparison: most of its magnets, ordered alloys and semimetals, every crystal of over 24 atoms, and those with Pr, Nd or a noble gas.", "properties": {"work of separation": {"bar": "missed, with an error in a change of 1.18 J/m², against a bar of 0.45 and 1.44 for predicting no change", "least_change_taken_as_resolved": "1.45 J/m²"}, "contact potential": {"bar": "missed, with an error in a change of 0.41 eV, against a bar of 0.30 and 0.82 for predicting no change", "least_change_taken_as_resolved": "0.45 eV"}}}, "warnings": ["Nothing tests how far the two crystals would react in time, or whether this interface could be grown. Other faces, endings or oxygen contents can give very different values."], "substrate": {"formula": "Ni3Si", "space_group": "Pm-3m", "lattice_lengths_A": [3.458, 3.458, 3.458], "face": "(111)", "cells_in_the_ending": 1, "outer_planes_before_relaxing": "Ni₃Si, Ni₃Si at 2.0 Å", "on_the_relaxed_bare_face": "each element's outermost atom lies at a depth of 0.0 Å for Si and 0.0 Å for Ni", "bare_work_function_eV": 5.17}, "film": {"formula": "SrPd2", "space_group": "Fd-3m", "lattice_lengths_A": [7.834, 7.834, 7.834], "face": "(111)", "cells_in_the_ending": 1, "outer_planes_before_relaxing": "Pd, Sr at 0.6 Å, Pd₃ at 2.3 Å", "on_the_relaxed_bare_face": "each element's outermost atom lies at a depth of 0.0 Å for Pd and 0.3 Å for Sr", "note": "The lattice lengths are the unstrained crystal's, and the bare levels the strained film's.", "bare_work_function_eV": 2.85}, "fit": "3 cells of SrPd₂(111) on 4 of Ni₃Si(111), with [11-2] along [10-1], in 82.8 Å² and 150 atoms; the film is strained by +1.9% and +1.9% in the plane and −1.6% along its normal", "values": {"work_of_separation_J_per_m2": 2.37, "shortest_distance_across_A": 2.41, "contact_potential_eV": -2.32}, "standard_errors": {}, "definitions": {"work_of_separation_J_per_m2": "The energy to part the interface into two relaxed slabs, with the film still strained.", "shortest_distance_across_A": "The shortest distance between an atom of the substrate and one of the film.", "contact_potential_eV": "The film's work function less the substrate's, on the bare faces that join."}, "search": ["the learned potential PET-MAD, with D3's dispersion, relaxed 32 placings of 2 pairs of endings, and has a work of separation of 2.44 J/m² for this one", "Ni₃Si ends, before relaxing and in one cell of its face, in Ni₃Si, Ni₃Si at 2.0 Å", "SrPd₂ ends, before relaxing and in one cell of its face, in Pd, Sr at 0.6 Å, Pd₃ at 2.3 Å"], "other_endings": ["in the same DFT with SrPd₂ ending in Sr, Pd₃ at 1.7 Å, which ranks 0.98 J/m² behind: contact potential −3.18 eV and work of separation 1.40 J/m², with a bare work function of 1.99 eV for SrPd₂ and Sr–Ni nearest across (its joined cell's furthest atom, of Sr, moved 0.24 Å)"], "bonding": "shortest distance across 2.41 Å (Pd–Si, the film's atom first); contacts within 1.17 times their covalent radii and 0.7 Å of both atoms' shortest: Pd–Si 3.6 per nm² at 2.41–2.42 Å, Pd–Ni 10.9 per nm² at 2.48–2.91 Å, Sr–Ni 10.9 per nm² at 2.75–3.39 Å", "structure": {"cell_A": [[9.78, 0.0, 0.0], [-4.89, 8.47, 0.0], [0.0, 0.0, 38.4]], "symbols": "Ni Ni Ni Si Ni Ni Ni Si Ni Ni Ni Si Ni Ni Ni Si Ni Ni Ni Si Ni Ni Ni Si Ni Ni Ni Si Ni Ni Ni Si Ni Ni Ni Si Ni Ni Ni Si Ni Ni Ni Si Ni Ni Ni Si Ni Ni Ni Si Ni Ni Ni Si Ni Ni Ni Si Ni Ni Ni Si Ni Ni Ni Si Ni Ni Ni Si Ni Ni Ni Si Ni Ni Ni Si Ni Ni Ni Si Ni Ni Ni Si Ni Ni Ni Si Ni Ni Ni Si Sr Pd Pd Pd Sr Pd Sr Pd Pd Pd Sr Pd Sr Pd Pd Pd Sr Pd Sr Pd Pd Pd Sr Pd Sr Pd Pd Pd Sr Pd Sr Pd Pd Pd Sr Pd Sr Pd Pd Pd Sr Pd Sr Pd Pd Pd Sr Pd Sr Pd Pd Pd Sr Pd", "substrate_atoms": 96, "positions_from_the_learned_potential_A": [[-1.2, 3.52, 6.92], [0.0, 1.43, 6.91], [1.22, 3.53, 6.91], [2.44, 1.42, 6.92], [3.66, 0.71, 8.89], [2.44, 2.83, 8.89], [1.22, 0.71, 8.89], [0.0, 2.83, 8.86], [1.22, 2.12, 10.87], [-2.45, 8.47, 10.87], [-1.22, 2.12, 10.87], [0.0, 0.0, 10.88], [-1.22, 3.53, 12.83], [0.02, 1.41, 12.87], [1.22, 3.54, 12.86], [2.45, 1.41, 12.87], [3.7, 0.76, 14.89], [2.38, 2.83, 14.89], [1.25, 0.65, 14.88], [-0.0, 2.79, 14.84], [1.16, 2.07, 16.9], [-2.37, 8.44, 16.9], [8.48, 2.23, 16.82], [-4.88, 8.45, 16.84], [-3.65, 7.76, 6.92], [-2.44, 5.67, 6.91], [-1.23, 7.76, 6.91], [-0.0, 5.65, 6.92], [1.22, 4.94, 8.89], [-0.0, 7.06, 8.89], [-1.23, 4.94, 8.89], [-2.44, 7.06, 8.86], [-1.22, 6.36, 10.87], [-0.0, 4.23, 10.87], [-3.67, 6.35, 10.87], [-2.44, 4.24, 10.88], [-3.68, 7.76, 12.86], [-2.45, 5.65, 12.83], [-1.24, 7.78, 12.88], [0.0, 5.65, 12.85], [1.25, 5.01, 14.82], [-0.03, 7.07, 14.88], [-1.23, 4.95, 14.78], [-2.41, 7.08, 14.84], [-1.28, 6.23, 16.83], [0.03, 4.21, 16.67], [-3.66, 6.39, 16.67], [7.34, 4.23, 16.83], [3.69, 3.52, 6.92], [4.89, 1.43, 6.91], [6.11, 3.53, 6.91], [7.33, 1.42, 6.92], [8.55, 0.71, 8.89], [7.33, 2.83, 8.89], [6.11, 0.71, 8.89], [4.89, 2.83, 8.86], [6.11, 2.12, 10.87], [2.44, 8.47, 10.87], [3.67, 2.12, 10.87], [4.89, 0.0, 10.88], [3.66, 3.51, 12.87], [4.9, 1.41, 12.86], [6.11, 3.52, 12.83], [7.34, 1.41, 12.84], [8.58, 0.72, 14.88], [7.35, 2.82, 14.78], [6.16, 0.64, 14.82], [4.86, 2.84, 14.84], [6.07, 2.1, 16.67], [7.38, 0.01, 16.9], [3.66, 2.19, 16.9], [4.91, 0.02, 16.85], [1.24, 7.76, 6.92], [2.45, 5.67, 6.91], [3.66, 7.76, 6.91], [4.89, 5.65, 6.92], [6.11, 4.94, 8.89], [4.89, 7.06, 8.89], [3.66, 4.94, 8.89], [2.45, 7.06, 8.86], [3.67, 6.36, 10.87], [4.89, 4.23, 10.87], [1.22, 6.35, 10.87], [2.45, 4.24, 10.88], [1.21, 7.73, 12.86], [2.48, 5.65, 12.86], [3.65, 7.79, 12.86], [4.88, 5.65, 12.84], [6.1, 4.93, 14.77], [4.82, 7.05, 14.82], [3.67, 4.91, 14.88], [2.45, 7.06, 14.92], [3.66, 6.31, 16.9], [5.02, 4.24, 16.82], [1.2, 6.38, 16.9], [2.42, 4.24, 16.85], [-2.43, 4.25, 31.49], [0.0, 0.02, 29.91], [-2.42, 7.07, 29.92], [4.89, 5.64, 29.91], [-2.44, 4.24, 28.18], [-4.07, 7.07, 27.71], [-0.81, 7.07, 27.17], [-3.25, 5.66, 25.49], [-0.81, 4.25, 25.48], [1.64, 0.01, 25.49], [-0.81, 7.05, 23.79], [-2.44, 4.24, 23.26], [-4.08, 7.08, 22.71], [-1.6, 2.79, 21.09], [5.66, 4.24, 21.09], [-1.6, 5.7, 21.09], [5.84, 6.79, 19.37], [-0.59, 1.07, 18.89], [2.46, 7.07, 31.49], [4.89, 2.85, 29.91], [7.36, 1.42, 29.92], [0.0, 8.46, 29.91], [2.45, 7.07, 28.18], [5.71, 1.42, 27.71], [-0.81, 1.42, 27.17], [6.53, 0.01, 25.49], [4.08, 7.07, 25.48], [6.53, 2.83, 25.49], [-0.82, 1.43, 23.79], [2.45, 7.07, 23.3], [5.7, 1.41, 22.71], [3.21, 5.65, 21.1], [0.84, 7.12, 21.1], [3.3, 8.43, 21.1], [5.88, 1.67, 19.37], [3.67, 4.23, 18.89], [2.46, 1.42, 31.49], [0.0, 5.67, 29.91], [2.47, 4.24, 29.92], [0.0, 2.82, 29.91], [2.45, 1.42, 28.18], [0.82, 4.24, 27.71], [4.08, 4.24, 27.17], [1.64, 2.83, 25.49], [4.08, 1.42, 25.48], [1.64, 5.65, 25.49], [4.09, 4.25, 23.79], [2.45, 1.42, 23.3], [0.84, 4.24, 22.7], [3.28, 0.06, 21.11], [0.85, 1.38, 21.1], [3.22, 2.82, 21.1], [0.51, 4.27, 19.37], [-0.63, 7.43, 18.89]], "relaxed_positions_A": [[-1.2, 3.52, 6.92], [0.0, 1.43, 6.91], [1.22, 3.53, 6.91], [2.44, 1.42, 6.92], [3.66, 0.71, 8.89], [2.44, 2.83, 8.89], [1.22, 0.71, 8.89], [0.0, 2.83, 8.86], [1.22, 2.12, 10.87], [-2.45, 8.47, 10.87], [-1.22, 2.12, 10.87], [0.0, 0.0, 10.88], [-1.22, 3.53, 12.84], [0.02, 1.42, 12.89], [1.21, 3.55, 12.87], [2.44, 1.41, 12.88], [3.7, 0.77, 14.91], [2.37, 2.83, 14.91], [1.26, 0.65, 14.9], [-0.0, 2.79, 14.84], [1.14, 2.06, 16.92], [-2.37, 8.45, 16.92], [8.47, 2.23, 16.85], [-4.89, 8.45, 16.86], [-3.65, 7.76, 6.92], [-2.44, 5.67, 6.91], [-1.23, 7.76, 6.91], [-0.0, 5.65, 6.92], [1.22, 4.94, 8.89], [-0.0, 7.06, 8.89], [-1.23, 4.94, 8.89], [-2.44, 7.06, 8.86], [-1.22, 6.36, 10.87], [-0.0, 4.23, 10.87], [-3.67, 6.35, 10.87], [-2.44, 4.24, 10.88], [-3.68, 7.76, 12.87], [-2.45, 5.66, 12.84], [-1.24, 7.79, 12.89], [0.0, 5.66, 12.85], [1.24, 5.02, 14.84], [-0.03, 7.08, 14.9], [-1.22, 4.95, 14.79], [-2.41, 7.08, 14.85], [-1.29, 6.24, 16.84], [0.03, 4.19, 16.7], [-3.66, 6.41, 16.7], [7.33, 4.24, 16.78], [3.69, 3.52, 6.92], [4.89, 1.43, 6.91], [6.11, 3.53, 6.91], [7.33, 1.42, 6.92], [8.55, 0.71, 8.89], [7.33, 2.83, 8.89], [6.11, 0.71, 8.89], [4.89, 2.83, 8.86], [6.11, 2.12, 10.87], [2.44, 8.47, 10.87], [3.67, 2.12, 10.87], [4.89, 0.0, 10.88], [3.65, 3.51, 12.88], [4.9, 1.41, 12.87], [6.1, 3.53, 12.84], [7.33, 1.41, 12.85], [8.58, 0.73, 14.9], [7.34, 2.82, 14.79], [6.17, 0.65, 14.83], [4.85, 2.85, 14.84], [6.04, 2.11, 16.69], [7.36, 0.01, 16.92], [3.64, 2.21, 16.93], [4.9, 0.02, 16.86], [1.24, 7.76, 6.92], [2.45, 5.67, 6.91], [3.66, 7.76, 6.91], [4.89, 5.65, 6.92], [6.11, 4.94, 8.89], [4.89, 7.06, 8.89], [3.66, 4.94, 8.89], [2.45, 7.06, 8.86], [3.67, 6.36, 10.87], [4.89, 4.23, 10.87], [1.22, 6.35, 10.87], [2.45, 4.24, 10.88], [1.2, 7.73, 12.86], [2.48, 5.65, 12.87], [3.64, 7.8, 12.87], [4.88, 5.65, 12.85], [6.1, 4.94, 14.79], [4.82, 7.04, 14.83], [3.67, 4.92, 14.9], [2.44, 7.06, 14.93], [3.64, 6.32, 16.92], [5.01, 4.25, 16.84], [1.19, 6.39, 16.93], [2.42, 4.24, 16.86], [-2.44, 4.24, 31.57], [-0.01, 0.02, 29.99], [-2.43, 7.06, 29.99], [4.88, 5.64, 29.99], [-2.45, 4.24, 28.25], [-4.07, 7.06, 27.78], [-0.82, 7.06, 27.25], [-3.26, 5.65, 25.57], [-0.81, 4.24, 25.56], [1.63, 0.0, 25.56], [-0.81, 7.06, 23.84], [-2.44, 4.24, 23.35], [-4.08, 7.07, 22.77], [-1.6, 2.8, 21.16], [5.67, 4.23, 21.16], [-1.62, 5.69, 21.16], [5.82, 6.79, 19.41], [-0.6, 1.09, 18.93], [2.45, 7.07, 31.57], [4.88, 2.84, 29.99], [7.35, 1.42, 29.99], [-0.01, 8.46, 29.99], [2.44, 7.06, 28.25], [5.71, 1.42, 27.78], [-0.82, 1.42, 27.25], [6.52, 0.01, 25.57], [4.08, 7.07, 25.56], [6.52, 2.83, 25.56], [-0.82, 1.42, 23.85], [2.44, 7.06, 23.38], [5.7, 1.41, 22.77], [3.2, 5.65, 21.16], [0.85, 7.11, 21.15], [3.29, 8.42, 21.14], [5.89, 1.66, 19.4], [3.68, 4.23, 18.93], [2.45, 1.42, 31.57], [-0.01, 5.67, 29.99], [2.46, 4.24, 29.99], [-0.01, 2.81, 29.99], [2.44, 1.42, 28.25], [0.82, 4.24, 27.78], [4.07, 4.24, 27.25], [1.63, 2.83, 25.57], [4.08, 1.42, 25.56], [1.63, 5.65, 25.56], [4.08, 4.24, 23.85], [2.45, 1.41, 23.38], [0.82, 4.23, 22.77], [3.26, 0.04, 21.15], [0.85, 1.39, 21.16], [3.22, 2.81, 21.15], [0.52, 4.28, 19.41], [-0.63, 7.41, 18.93]], "largest_force_eV_per_A": 0.012}, "run_times": ["structure search with the learned potential PET-MAD and D3 (150 atoms): 242 s on 16 vCPUs (Intel Xeon).", "r²SCAN+rVV10 relaxation of a slab in our DFT code, 3 runs (54 to 150 atoms): 205 to 6,210 s each on 16 vCPUs (AMD EPYC, Intel Xeon).", "r²SCAN+rVV10 single point of a slab in our DFT code, 3 runs (54 to 150 atoms): 204 to 4,649 s each on 16 vCPUs (AMD EPYC, Intel Xeon).", "r²SCAN+rVV10 relaxation of a slab in our DFT code, 2 runs (96 to 150 atoms): 102 to 367 s each on 16 vCPUs (AMD EPYC, Intel Xeon).", "r²SCAN+rVV10 single point of a slab in our DFT code, 2 runs (96 to 150 atoms): 80 to 541 s each on 16 vCPUs (AMD EPYC)."]}